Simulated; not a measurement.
{"formula": "Ti3FeCu2Al3", "space_group": "P-62m", "property": "Bader charges", "method": {"name": "r²SCAN, with Bader's analysis of the density", "program": "our DFT code", "known_error": "In our tests on over 100 crystals, our DFT code's and VASP's mean charges of an element differed by 0.01 e in the median, and by about 0.3 e at most, in perchlorates, where our DFT code's match a calculation with all the electrons."}, "notes": ["A Bader charge is not an oxidation state: in a salt it's usually smaller, and in an alloy it also counts how the atoms share the space.", "Our own script averages the atoms' charges, and gives any maximum of the density on a bond between two like atoms of a non-metal or metalloid to those atoms.", "Electrons between the atoms, as in an electride, count as an atom's unless the density has a maximum there.", "The remaining notes are on the crystal's structure and ground state.", "r²SCAN puts the magnetic metals Cr, Fe and Co too low in energy beside many of their compounds, so one that has been made can seem unstable, most of all where that element is among its competing phases."], "structure": {"cell": {"a": 7.155, "c": 2.923}, "sites": [["Ti", "3f", 0.2635, 0, 0], ["Fe", "1b", 0, 0, 0.5], ["Cu", "2c", "1/3", "2/3", 0], ["Al", "3g", 0.6097, 0, 0.5]], "relaxed_in": "r²SCAN", "starting_structure": "a calculated one from the Alexandria database"}, "values": {"mean_charges_e": {"Ti": 1.13, "Fe": -2.0, "Cu": -1.44, "Al": 0.5}, "mean_basin_volumes_Å3": {"Ti": 11.0, "Fe": 18.6, "Cu": 19.1, "Al": 13.2}}, "ground_state": {"method": "r²SCAN", "program": "our DFT code", "energy_above_hull_meV_per_atom": 104, "magnetic_order": "none"}, "run_times": {"this_property": ["Our DFT code, r²SCAN single point with Bader charges (9 atoms, 833 k-points): 38 s on 4 vCPUs (AMD EPYC)."]}}